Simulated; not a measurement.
{"material": "amorphous SiO₂/largely crystalline HfO₂ with an oxide layer of 50% La and 50% Nb", "family": "dipole layers between amorphous silica and largely crystalline hafnia", "design": {"dopant": "La", "codopant": "Nb", "share": 50}, "added_cations_1e14_per_cm2": {"La": 3.63, "Nb": 3.63}, "method": "Learned potentials made this structure. NEP89 quenched the two films, and PET-MAD relaxed them, and then, with every mass set to 25 u, melted the middle of the stack at 5000 K, held it at 3200 K for 4.5 ps, cooled it to 1400 K in 9 ps and then to 100 K, and relaxed it. r²SCAN at 500 eV (PAW, Γ point, dipole correction) then relaxed it for up to 12 steps, towards 0.12 eV/Å. Atoms tagged 0 stayed where the potentials put them, and those tagged 2 moved as one body. The undoped stacks' and crystalline oxides' values were calculated beforehand in the DFT code, with the same PAW files. A threshold shift is the vacuum step of a blank, which is the same stack with a layer of HfO₂, less this stack's.", "check_against_measurements": "This method missed its check: for six elements, differences between mean shifts were 0.32 V off, where 0.25 was allowed and predicting no change gives 0.44. That supports a large change's direction, and not its size. The other quantities are unchecked. No measured shift was compared for Nb.", "limits": "There is no silicon channel, gate metal or fixed charge, and the layer was put at the interface by hand. The potentials have no explicit long-range electrostatics. PET-MAD's energies favour large dipoles more than r²SCAN's do, so it probably exaggerates differences between layers. The slab's free faces can set its gap. The melt's height is fixed by an assumed volume for each oxide, which the added thickness mostly repeats.", "note": "This is one small glass. Its step scatters from glass to glass by 0.6 to 1.2 V, depending on the layer, so only the mean of many is a prediction. A state's shares are as the DFT code divides it among the atoms, and another division would give other shares.", "zero_of_the_shifts": "The blank only adds HfO₂ to HfO₂, which should shift nothing, yet its vacuum step lies 0.26 ± 0.05 V from that of the stack with no layer, for an unknown cause. So the zero of these shifts is unsure by about that much, and those from the blank were mostly more negative than the measured ones.", "threshold_shift_of_all_cells_V": {"mean": -0.347, "standard_error": 0.067, "cells": 127, "mean_from_the_stack_with_no_layer": -0.077}, "r2SCAN": {"vacuum_step_hafnia_less_silica_eV": -1.393, "slab_gap_eV": 3.578, "highest_filled_state_shares": {"O": 0.94, "Si": 0.04, "Hf": 0.0, "Nb": 0.0, "La": 0.02}, "lowest_empty_state_shares": {"O": 0.33, "Si": 0.0, "Hf": 0.04, "Nb": 0.61, "La": 0.02}, "threshold_shift_V": 0.027, "largest_force_left_eV_per_angstrom": 0.768, "dopants": {"La": {"effective_coordination_number": 5.78, "oxygen_bond_angstrom": 2.435, "share_of_its_oxygens_on_Si": 0.38, "share_of_its_oxygens_on_Hf": 0.54}, "Nb": {"effective_coordination_number": 4.18, "oxygen_bond_angstrom": 1.884, "share_of_its_oxygens_on_Si": 0.28, "share_of_its_oxygens_on_Hf": 0.44}}, "Si_O_Si_bridges": 43, "oxygens_on_one_Si": 10, "O_O_bonds": 0}, "structure_from_the_learned_potentials": {"cell_angstrom": [10.5, 10.5, 30.0], "elements": "O O O O O Si Si O Si Si Si Si O O O O O O Si O O O Si O Si Si O Si Si O O O O O O Si O O O O Si O O O O Si Si Si O O O Si Si Si O O O O O O O Si O O O Si O O Si Si O O Hf O O O Hf Hf O O O O Hf O O Hf O O Hf O Hf O O O Hf O O O O O Hf Hf O O O O O O O Hf O O O O O O O Hf Hf Hf Hf O O O O O Hf O O Hf Hf O O Hf Hf O O Hf Hf O Hf Hf O O O Nb Nb La Nb O O O La O Nb O O O O La O O La O O O O O", "tags": "000111011101001011000011101100111010001100010100101011000010011110001111122112112121112111222211122221122222211211121122211122222212112112111221111111111111111111111111", "positions_angstrom": [[0.65, 7.372, 8.806], [7.923, 1.244, 9.034], [8.606, 9.774, 6.022], [0.028, 7.591, 13.672], [0.541, 9.354, 10.638], [8.305, 6.479, 9.956], [7.054, 9.508, 6.464], [7.411, 6.226, 11.277], [8.084, 2.823, 9.391], [5.342, 3.609, 10.932], [3.577, 5.791, 7.396], [1.5, 1.316, 13.367], [9.646, 9.429, 8.329], [1.666, 3.479, 5.47], [8.996, 7.892, 10.296], [0.365, 2.667, 7.568], [10.312, 4.654, 12.213], [4.025, 3.633, 10.013], [6.63, 6.561, 7.2], [2.725, 1.775, 7.091], [2.504, 6.864, 6.797], [7.392, 6.573, 8.644], [9.714, 2.299, 15.305], [4.764, 10.116, 12.459], [7.172, 2.241, 13.754], [6.426, 0.661, 8.772], [5.746, 0.481, 10.228], [10.278, 4.227, 10.686], [10.016, 9.482, 6.761], [9.395, 3.806, 5.697], [3.576, 1.956, 16.975], [9.358, 2.91, 10.358], [6.53, 6.693, 13.612], [0.58, 0.2, 6.578], [0.146, 1.951, 14.023], [1.262, 1.297, 7.581], [8.175, 3.65, 8.01], [7.003, 2.709, 5.77], [1.543, 0.997, 11.736], [9.45, 5.37, 9.826], [0.353, 3.848, 6.421], [1.536, 0.612, 9.009], [5.041, 6.431, 7.488], [6.717, 3.382, 10.13], [3.737, 4.37, 6.651], [6.026, 6.462, 12.122], [5.783, 1.675, 6.08], [3.136, 2.977, 6.086], [5.72, 2.529, 14.564], [4.432, 2.27, 5.353], [2.956, 8.132, 12.812], [7.929, 3.869, 6.423], [2.706, 4.621, 10.213], [1.723, 10.454, 10.491], [6.676, 9.743, 8.037], [6.801, 7.912, 6.294], [5.627, 1.62, 7.714], [6.175, 0.134, 5.638], [3.109, 9.557, 10.601], [0.434, 5.36, 7.038], [0.163, 8.031, 6.344], [10.243, 8.519, 9.518], [1.239, 3.924, 10.041], [5.364, 4.937, 11.918], [2.76, 5.208, 11.705], [0.928, 6.899, 7.25], [2.892, 5.455, 8.828], [7.207, 5.324, 6.313], [5.625, 0.829, 11.815], [4.005, 8.838, 11.777], [2.729, 2.223, 13.782], [8.69, 8.937, 18.748], [10.251, 2.382, 18.859], [1.545, 0.1, 22.634], [10.29, 8.205, 24.645], [6.978, 6.494, 20.858], [6.98, 7.704, 19.1], [3.292, 1.516, 23.118], [10.279, 1.22, 20.909], [2.09, 7.903, 15.718], [6.794, 0.147, 24.589], [1.509, 1.325, 18.96], [10.29, 6.765, 23.121], [9.58, 3.905, 15.485], [5.686, 10.446, 15.885], [8.528, 5.016, 20.53], [5.041, 7.88, 22.831], [10.3, 9.157, 20.76], [1.488, 10.438, 20.508], [1.473, 8.944, 18.909], [5.042, 9.353, 24.22], [8.553, 5.351, 22.635], [3.292, 0.147, 24.591], [8.539, 7.877, 22.833], [9.33, 4.98, 17.238], [3.309, 1.244, 20.924], [1.452, 10.3, 14.036], [6.788, 8.206, 24.647], [5.041, 2.631, 22.828], [6.793, 5.396, 24.59], [5.042, 4.102, 24.218], [1.4, 5.042, 20.567], [7.774, 5.644, 15.979], [10.295, 5.396, 24.595], [3.292, 5.398, 24.592], [3.293, 8.207, 24.645], [8.553, 0.1, 22.635], [1.544, 5.35, 22.636], [10.294, 0.145, 24.592], [10.304, 7.717, 19.275], [2.816, 3.837, 19.967], [8.542, 2.628, 22.832], [1.424, 6.36, 19.012], [8.444, 3.688, 18.636], [10.443, 6.729, 17.034], [1.541, 7.878, 22.834], [6.943, 9.163, 20.618], [3.462, 2.129, 19.036], [3.29, 6.767, 23.12], [6.789, 6.767, 23.121], [1.542, 9.352, 24.22], [5.111, 3.315, 18.861], [10.278, 3.848, 20.51], [3.115, 6.471, 20.964], [5.047, 0.104, 22.634], [10.294, 2.955, 24.642], [8.542, 9.351, 24.22], [6.79, 2.957, 24.644], [1.545, 2.628, 22.831], [1.544, 4.101, 24.22], [8.619, 10.316, 20.562], [3.294, 2.956, 24.644], [9.934, 1.586, 16.762], [3.066, 7.769, 19.41], [6.791, 1.518, 23.119], [10.246, 6.486, 20.969], [3.193, 9.27, 20.803], [8.545, 4.102, 24.219], [5.091, 10.092, 20.598], [6.817, 1.159, 20.989], [6.814, 2.351, 19.3], [10.293, 1.515, 23.118], [5.043, 5.352, 22.634], [0.46, 4.022, 17.93], [8.528, 1.069, 18.954], [1.538, 8.444, 14.018], [5.231, 1.64, 16.187], [5.012, 5.095, 20.244], [6.127, 6.406, 16.376], [5.077, 7.641, 11.452], [5.124, 0.77, 19.007], [2.02, 5.074, 15.555], [8.795, 5.545, 13.595], [8.709, 6.301, 18.89], [1.862, 6.331, 16.796], [6.767, 1.954, 17.205], [5.013, 2.344, 11.924], [3.495, 6.717, 17.692], [6.096, 5.959, 18.204], [7.944, 10.402, 16.814], [8.24, 1.606, 14.87], [6.972, 0.985, 12.709], [3.476, 4.342, 13.704], [6.74, 8.176, 17.008], [7.688, 3.602, 13.178], [6.96, 3.809, 20.716], [4.799, 5.585, 15.468], [5.021, 8.294, 19.368]]}, "structure_after_r2SCAN": {"cell_angstrom": [10.5, 10.5, 30.0], "elements": "O O O O O Si Si O Si Si Si Si O O O O O O Si O O O Si O Si Si O Si Si O O O O O O Si O O O O Si O O O O Si Si Si O O O Si Si Si O O O O O O O Si O O O Si O O Si Si O O Hf O O O Hf Hf O O O O Hf O O Hf O O Hf O Hf O O O Hf O O O O O Hf Hf O O O O O O O Hf O O O O O O O Hf Hf Hf Hf O O O O O Hf O O Hf Hf O O Hf Hf O O Hf Hf O Hf Hf O O O Nb Nb La Nb O O O La O Nb O O O O La O O La O O O O O", "tags": "000111011101001011000011101100111010001100010100101011000010011110001111122112112121112111222211122221122222211211121122211122222212112112111221111111111111111111111111", "positions_angstrom": [[0.65, 7.372, 8.806], [7.923, 1.244, 9.034], [8.606, 9.774, 6.022], [-0.22, 7.355, 13.279], [0.531, 9.334, 10.635], [8.259, 6.474, 9.993], [7.054, 9.508, 6.464], [7.355, 6.229, 11.32], [8.064, 2.814, 9.378], [5.281, 3.52, 10.848], [3.577, 5.791, 7.396], [1.7, 0.845, 13.452], [9.646, 9.429, 8.329], [1.666, 3.479, 5.47], [8.962, 7.889, 10.279], [0.365, 2.667, 7.568], [10.431, 4.422, 12.235], [3.972, 3.562, 9.919], [6.63, 6.561, 7.2], [2.725, 1.775, 7.091], [2.504, 6.864, 6.797], [7.392, 6.573, 8.644], [9.719, 1.977, 15.03], [4.61, 9.993, 12.304], [7.107, 2.075, 13.524], [6.426, 0.661, 8.772], [5.616, 0.408, 10.12], [10.287, 4.143, 10.684], [10.016, 9.482, 6.761], [9.395, 3.806, 5.697], [3.221, 1.197, 16.639], [9.332, 2.873, 10.344], [6.281, 6.585, 13.637], [0.58, 0.2, 6.578], [0.418, 1.71, 13.957], [1.262, 1.297, 7.581], [8.175, 3.65, 8.01], [7.003, 2.709, 5.77], [1.793, 0.766, 11.794], [9.413, 5.359, 9.973], [0.353, 3.848, 6.421], [1.536, 0.612, 9.009], [5.041, 6.431, 7.488], [6.665, 3.331, 10.07], [3.737, 4.37, 6.651], [5.91, 6.358, 12.089], [5.783, 1.675, 6.08], [3.136, 2.977, 6.086], [5.657, 2.315, 14.297], [4.432, 2.27, 5.353], [2.796, 7.988, 12.505], [7.929, 3.869, 6.423], [2.667, 4.548, 10.136], [1.775, 10.354, 10.428], [6.676, 9.743, 8.037], [6.801, 7.912, 6.294], [5.627, 1.62, 7.714], [6.175, 0.134, 5.638], [3.113, 9.397, 10.335], [0.434, 5.36, 7.038], [0.163, 8.031, 6.344], [10.223, 8.507, 9.514], [1.201, 3.876, 9.931], [5.304, 4.832, 11.84], [2.695, 5.126, 11.624], [0.928, 6.899, 7.25], [2.892, 5.455, 8.828], [7.207, 5.324, 6.313], [5.474, 0.715, 11.69], [3.922, 8.701, 11.58], [3.078, 1.497, 13.97], [8.285, 8.474, 18.284], [9.852, 1.891, 18.538], [1.117, -0.435, 22.163], [9.861, 7.67, 24.173], [6.548, 5.988, 20.364], [6.577, 7.227, 18.586], [2.864, 0.982, 22.647], [9.845, 0.714, 20.43], [1.856, 7.09, 15.237], [6.365, -0.388, 24.118], [1.115, 0.857, 18.561], [9.862, 6.23, 22.65], [9.524, 3.575, 15.149], [5.316, 9.957, 15.143], [8.072, 4.507, 20.088], [4.612, 7.345, 22.36], [9.88, 8.667, 20.329], [1.094, 9.94, 20.054], [1.066, 8.491, 18.461], [4.613, 8.818, 23.748], [8.124, 4.816, 22.164], [2.863, -0.388, 24.12], [8.11, 7.342, 22.362], [8.96, 4.505, 16.902], [2.869, 0.722, 20.493], [1.344, 9.864, 14.04], [6.359, 7.671, 24.176], [4.613, 2.096, 22.356], [6.365, 4.861, 24.119], [4.613, 3.568, 23.747], [0.945, 4.517, 20.054], [7.457, 5.065, 15.578], [9.866, 4.861, 24.123], [2.863, 4.863, 24.121], [2.864, 7.672, 24.174], [8.124, -0.435, 22.164], [1.116, 4.815, 22.164], [9.865, -0.39, 24.121], [9.889, 7.27, 18.855], [2.414, 3.344, 19.526], [8.114, 2.093, 22.361], [0.992, 5.943, 18.59], [8.038, 3.173, 18.17], [10.108, 6.181, 16.509], [1.113, 7.343, 22.363], [6.54, 8.629, 20.157], [3.078, 1.616, 18.618], [2.862, 6.232, 22.649], [6.361, 6.232, 22.65], [1.114, 8.818, 23.749], [4.684, 2.84, 18.345], [9.801, 3.33, 20.185], [2.687, 5.967, 20.493], [4.618, -0.431, 22.163], [9.865, 2.421, 24.171], [8.114, 8.816, 23.749], [6.362, 2.422, 24.172], [1.116, 2.093, 22.36], [1.116, 3.567, 23.748], [8.179, 9.823, 20.08], [2.866, 2.421, 24.173], [9.772, 1.257, 16.478], [2.643, 7.294, 18.979], [6.362, 0.983, 22.648], [9.821, 5.985, 20.509], [2.784, 8.753, 20.382], [8.117, 3.567, 23.748], [4.696, 9.545, 20.169], [6.444, 0.645, 20.526], [6.358, 1.823, 18.791], [9.865, 0.98, 22.647], [4.614, 4.818, 22.162], [0.13, 3.693, 17.778], [8.11, 0.593, 18.467], [1.356, 8.02, 13.723], [4.676, 1.084, 15.46], [4.588, 4.642, 19.685], [5.877, 6.064, 15.737], [5.03, 7.528, 11.343], [4.732, 0.296, 18.68], [1.824, 4.253, 15.369], [8.761, 5.3, 13.452], [8.323, 5.834, 18.445], [1.512, 5.606, 16.487], [6.173, 1.3, 16.705], [4.864, 2.24, 11.798], [3.101, 6.037, 17.384], [5.75, 5.576, 17.595], [7.542, 10.016, 16.282], [8.264, 1.351, 14.484], [6.875, 0.831, 12.467], [3.298, 3.973, 13.485], [6.432, 7.788, 16.491], [7.61, 3.427, 12.899], [6.507, 3.299, 20.2], [4.415, 5.277, 14.98], [4.606, 7.815, 18.862]]}, "run_times": ["melt and quench of 2 cells with the learned potential PET-MAD, 64 runs (168 atoms): 2,417 to 5,120 s each on 4 vCPUs (AMD EPYC, Intel Xeon).", "r²SCAN relaxation, 127 runs (168 atoms): 125 to 1,059 s each on 16 vCPUs (AMD EPYC, Intel Xeon).", "HSE06 single point, 4 runs (168 atoms): 414 to 1,059 s each on 16 vCPUs (AMD EPYC, Intel Xeon)."]}